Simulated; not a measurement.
{"material": "amorphous SiO₂/largely crystalline HfO₂ with an oxide layer of 75% Sc and 25% Ge", "family": "dipole layers between amorphous silica and largely crystalline hafnia", "design": {"dopant": "Ge", "codopant": "Sc", "share": 75}, "added_cations_1e14_per_cm2": {"Ge": 1.81, "Sc": 5.44}, "method": "Learned potentials made this structure. NEP89 quenched the two films, and PET-MAD relaxed them, and then, with every mass set to 25 u, melted the middle of the stack at 5000 K, held it at 3200 K for 4.5 ps, cooled it to 1400 K in 9 ps and then to 100 K, and relaxed it. r²SCAN at 500 eV (PAW, Γ point, dipole correction) then relaxed it for up to 12 steps, towards 0.12 eV/Å. Atoms tagged 0 stayed where the potentials put them, and those tagged 2 moved as one body. The undoped stacks' and crystalline oxides' values were calculated beforehand in the DFT code, with the same PAW files. A threshold shift is the vacuum step of a blank, which is the same stack with a layer of HfO₂, less this stack's.", "check_against_measurements": "This method missed its check: for six elements, differences between mean shifts were 0.32 V off, where 0.25 was allowed and predicting no change gives 0.44. That supports a large change's direction, and not its size. The other quantities are unchecked. No measured shift was compared for Ge. Measured with Sc alone, in other stacks: −0.05 V for a whole film of its oxide, with fixed charge taken out (Adachi et al., ECS Transactions 11(4), 157, 2007).", "limits": "There is no silicon channel, gate metal or fixed charge, and the layer was put at the interface by hand. The potentials have no explicit long-range electrostatics. PET-MAD's energies favour large dipoles more than r²SCAN's do, so it probably exaggerates differences between layers. The slab's free faces can set its gap. The melt's height is fixed by an assumed volume for each oxide, which the added thickness mostly repeats.", "note": "This is one small glass. Its step scatters from glass to glass by 0.6 to 1.2 V, depending on the layer, so only the mean of many is a prediction. A state's shares are as the DFT code divides it among the atoms, and another division would give other shares.", "zero_of_the_shifts": "The blank only adds HfO₂ to HfO₂, which should shift nothing, yet its vacuum step lies 0.26 ± 0.05 V from that of the stack with no layer, for an unknown cause. So the zero of these shifts is unsure by about that much, and those from the blank were mostly more negative than the measured ones. This layer's mean shift is negative from the blank and positive from the stack with no layer, so the calculation doesn't show which way it moves a threshold.", "threshold_shift_of_all_cells_V": {"mean": -0.05, "standard_error": 0.074, "cells": 128, "mean_from_the_stack_with_no_layer": 0.215}, "r2SCAN": {"vacuum_step_hafnia_less_silica_eV": -0.799, "slab_gap_eV": 4.351, "highest_filled_state_shares": {"Si": 0.01, "O": 0.95, "Hf": 0.02, "Ge": 0.0, "Sc": 0.02}, "lowest_empty_state_shares": {"Si": 0.01, "O": 0.49, "Hf": 0.16, "Ge": 0.15, "Sc": 0.2}, "threshold_shift_V": -0.827, "largest_force_left_eV_per_angstrom": 0.103, "dopants": {"Ge": {"effective_coordination_number": 4.26, "oxygen_bond_angstrom": 1.789, "share_of_its_oxygens_on_Si": 0.22, "share_of_its_oxygens_on_Hf": 0.67}, "Sc": {"effective_coordination_number": 4.79, "oxygen_bond_angstrom": 2.056, "share_of_its_oxygens_on_Si": 0.27, "share_of_its_oxygens_on_Hf": 0.77}}, "Si_O_Si_bridges": 42, "oxygens_on_one_Si": 12, "O_O_bonds": 0}, "structure_from_the_learned_potentials": {"cell_angstrom": [10.5, 10.5, 29.0], "elements": "Si Si O O Si O O Si O Si Si Si O O O O Si Si O O O O Si O O O O O Si O Si O O O O O Si O Si O Si O O O O O O O O O Si O Si Si Si Si O Si O O O O O Si Si O O O O O O Si O O O O O O Hf O O O O O Hf O O Hf O Hf O O Hf O O O Hf Hf O Hf Hf O O Hf O O O O Hf Hf O Hf Hf Hf O O O O Hf O O O O O O O Hf O Hf Hf O O Hf O O O O Hf Hf Hf O Hf O O O O Ge Sc O Sc O O Ge O O Sc O O O Sc O Sc O Sc O", "tags": "100111101110010111010010101001011010100111000111111010001110000100111010112212212112222221111121121222211212222121211112221111112122212121211122111111111111111111111", "positions_angstrom": [[6.922, 3.978, 12.294], [10.06, 7.42, 6.458], [2.42, 7.739, 7.596], [3.435, 8.385, 10.05], [9.659, 0.066, 10.989], [0.671, 3.217, 9.776], [6.125, 5.924, 10.014], [6.4, 3.985, 7.004], [6.314, 0.476, 11.214], [2.872, 1.451, 11.942], [7.928, 8.652, 13.014], [7.18, 6.887, 6.151], [9.618, 8.591, 7.509], [4.379, 2.026, 11.914], [2.889, 2.609, 8.52], [0.34, 9.801, 10.124], [0.526, 2.73, 11.329], [7.354, 4.886, 9.686], [6.654, 5.325, 6.061], [9.979, 3.747, 11.929], [2.307, 5.9, 5.8], [6.117, 7.909, 5.421], [4.875, 5.553, 11.024], [0.992, 3.598, 6.994], [4.072, 4.426, 10.173], [8.722, 7.001, 5.592], [10.434, 6.291, 12.042], [6.251, 1.048, 8.568], [8.091, 9.01, 7.874], [5.549, 4.864, 12.415], [3.432, 8.661, 8.446], [2.406, 0.876, 10.519], [2.613, 0.245, 12.978], [0.709, 1.144, 8.442], [7.087, 3.629, 10.71], [4.889, 4.062, 7.574], [9.349, 5.191, 11.686], [2.571, 5.163, 8.275], [4.986, 8.916, 6.046], [10.27, 10.187, 17.597], [1.566, 0.125, 9.364], [9.049, 7.619, 13.674], [0.806, 8.001, 5.554], [0.138, 6.085, 7.218], [6.625, 2.439, 6.423], [6.623, 7.893, 12.564], [8.616, 0.982, 10.108], [8.086, 5.021, 12.747], [10.46, 1.236, 11.812], [8.77, 5.5, 10.194], [10.412, 3.364, 16.085], [2.778, 10.134, 8.439], [0.158, 7.228, 13.361], [1.266, 2.675, 8.329], [3.678, 4.028, 8.64], [6.469, 0.862, 6.943], [4.112, 6.685, 11.881], [5.754, 1.383, 12.442], [7.522, 9.516, 14.375], [7.447, 4.266, 8.203], [7.717, 10.283, 6.887], [4.834, 8.659, 7.652], [3.55, 8.438, 5.359], [7.12, 0.398, 9.805], [1.484, 5.181, 7.049], [7.299, 7.582, 7.637], [1.909, 2.753, 12.196], [7.565, 9.388, 9.358], [5.348, 0.559, 13.762], [5.354, 0.035, 6.018], [4.03, 8.43, 14.025], [2.321, 7.546, 5.981], [1.333, 8.212, 12.942], [7.972, 0.956, 19.985], [3.781, 4.382, 23.59], [6.226, 7.877, 23.638], [2.993, 5.678, 17.811], [6.546, 6.125, 21.825], [7.663, 0.877, 22.105], [0.513, 6.146, 18.154], [3.825, 6.122, 21.629], [5.688, 6.05, 17.962], [5.253, 4.368, 19.849], [9.08, 9.624, 21.628], [7.663, 4.376, 22.111], [9.034, 7.877, 23.586], [3.78, 0.878, 23.58], [2.414, 7.874, 22.107], [6.221, 0.872, 23.63], [1.544, 4.285, 18.357], [5.219, 0.742, 19.439], [8.196, 5.903, 17.883], [9.218, 9.794, 19.455], [8.007, 2.735, 18.075], [9.027, 0.879, 23.582], [5.203, 8.051, 19.338], [4.202, 6.097, 19.377], [10.328, 6.124, 23.214], [10.49, 4.307, 19.724], [2.414, 4.376, 22.112], [5.079, 9.622, 23.209], [6.545, 2.627, 21.823], [1.3, 9.625, 21.827], [6.697, 4.345, 18.403], [5.474, 2.764, 17.923], [6.225, 4.372, 23.641], [0.038, 8.171, 19.392], [9.073, 2.63, 21.629], [5.076, 6.123, 23.217], [2.411, 0.877, 22.11], [3.824, 2.633, 21.631], [9.395, 6.114, 19.502], [7.666, 7.874, 22.111], [4.124, 2.581, 19.492], [1.295, 6.124, 21.82], [0.1, 2.678, 17.643], [6.781, 2.535, 12.981], [8.052, 7.782, 19.905], [9.349, 2.612, 19.532], [9.032, 4.382, 23.587], [3.827, 9.622, 21.625], [1.294, 2.625, 21.82], [2.689, 0.871, 19.996], [1.951, 7.881, 16.704], [3.775, 5.799, 14.774], [0.043, 0.952, 19.656], [1.491, 0.858, 18.089], [7.674, 9.713, 18.122], [10.326, 9.624, 23.216], [5.173, 6.761, 13.803], [0.976, 7.872, 23.637], [0.97, 0.877, 23.639], [5.076, 2.625, 23.216], [5.125, 9.72, 16.316], [0.974, 4.373, 23.637], [7.97, 4.451, 20.017], [3.783, 7.876, 23.579], [4.048, 9.668, 19.577], [10.325, 2.625, 23.214], [8.65, 6.248, 15.519], [6.783, 6.309, 14.987], [8.938, 9.874, 16.135], [6.55, 9.623, 21.817], [9.073, 6.127, 21.629], [2.641, 7.694, 19.763], [2.801, 9.77, 18.031], [6.172, 10.419, 15.135], [6.957, 7.698, 18.172], [8.567, 7.969, 16.518], [0.966, 0.759, 14.265], [10.221, 9.887, 14.704], [10.428, 2.247, 14.97], [1.442, 7.672, 18.399], [8.827, 9.565, 11.969], [2.745, 4.36, 20.001], [2.199, 5.988, 15.795], [1.304, 4.239, 16.217], [9.165, 4.364, 15.914], [0.331, 6.401, 14.748], [6.773, 1.143, 18.14], [2.665, 2.554, 18.093], [3.15, 9.392, 15.904], [2.026, 0.517, 15.969], [3.091, 8.544, 12.119], [7.343, 0.824, 16.086]]}, "structure_after_r2SCAN": {"cell_angstrom": [10.5, 10.5, 29.0], "elements": "Si Si O O Si O O Si O Si Si Si O O O O Si Si O O O O Si O O O O O Si O Si O O O O O Si O Si O Si O O O O O O O O O Si O Si Si Si Si O Si O O O O O Si Si O O O O O O Si O O O O O O Hf O O O O O Hf O O Hf O Hf O O Hf O O O Hf Hf O Hf Hf O O Hf O O O O Hf Hf O Hf Hf Hf O O O O Hf O O O O O O O Hf O Hf Hf O O Hf O O O O Hf Hf Hf O Hf O O O O Ge Sc O Sc O O Ge O O Sc O O O Sc O Sc O Sc O", "tags": "100111101110010111010010101001011010100111000111111010001110000100111010112212212112222221111121121222211212222121211112221111112122212121211122111111111111111111111", "positions_angstrom": [[7.073, 3.942, 12.261], [10.06, 7.42, 6.458], [2.42, 7.739, 7.596], [3.495, 8.386, 10.029], [9.721, 0.072, 10.917], [0.746, 3.215, 9.809], [6.25, 5.877, 10.007], [6.4, 3.985, 7.004], [6.417, 0.458, 11.209], [3.038, 1.411, 11.852], [8.087, 8.604, 12.896], [7.18, 6.887, 6.151], [9.618, 8.591, 7.509], [4.52, 2.033, 11.838], [2.889, 2.609, 8.52], [0.397, 9.781, 10.087], [0.651, 2.69, 11.357], [7.464, 4.839, 9.686], [6.654, 5.325, 6.061], [10.166, 3.742, 12.002], [2.307, 5.9, 5.8], [6.117, 7.909, 5.421], [4.997, 5.51, 10.999], [0.992, 3.598, 6.994], [4.128, 4.425, 10.156], [8.722, 7.001, 5.592], [10.607, 6.273, 11.885], [6.251, 1.048, 8.568], [8.091, 9.01, 7.874], [5.695, 4.812, 12.369], [3.432, 8.661, 8.446], [2.421, 0.963, 10.452], [2.887, 0.133, 12.811], [0.709, 1.144, 8.442], [7.213, 3.563, 10.684], [4.889, 4.062, 7.574], [9.515, 5.151, 11.624], [2.571, 5.163, 8.275], [4.986, 8.916, 6.046], [10.631, 10.306, 17.31], [1.585, 0.138, 9.351], [9.258, 7.613, 13.503], [0.806, 8.001, 5.554], [0.138, 6.085, 7.218], [6.625, 2.439, 6.423], [6.798, 7.834, 12.427], [8.682, 0.983, 10.02], [8.229, 5.01, 12.661], [10.52, 1.216, 11.764], [8.922, 5.394, 10.124], [10.736, 3.368, 15.875], [2.778, 10.134, 8.439], [0.357, 7.219, 13.192], [1.266, 2.675, 8.329], [3.678, 4.028, 8.64], [6.469, 0.862, 6.943], [4.296, 6.678, 11.832], [5.875, 1.385, 12.423], [7.718, 9.494, 14.236], [7.447, 4.266, 8.203], [7.717, 10.283, 6.887], [4.834, 8.659, 7.652], [3.55, 8.438, 5.359], [7.172, 0.407, 9.778], [1.484, 5.181, 7.049], [7.299, 7.582, 7.637], [2.017, 2.627, 12.277], [7.568, 9.384, 9.349], [5.484, 0.551, 13.743], [5.354, 0.035, 6.018], [4.296, 8.375, 13.997], [2.321, 7.546, 5.981], [1.56, 8.16, 12.779], [8.434, 1.044, 19.694], [4.299, 4.454, 23.285], [6.744, 7.948, 23.333], [3.471, 5.692, 17.481], [7.064, 6.196, 21.52], [8.181, 0.948, 21.8], [1.038, 6.265, 17.898], [4.343, 6.193, 21.324], [6.161, 6.135, 17.694], [5.733, 4.43, 19.556], [9.598, 9.696, 21.324], [8.181, 4.447, 21.806], [9.552, 7.948, 23.281], [4.298, 0.949, 23.276], [2.932, 7.945, 21.802], [6.739, 0.943, 23.325], [2.006, 4.358, 18.069], [5.642, 0.797, 19.129], [8.686, 5.972, 17.578], [9.658, 9.87, 19.164], [8.455, 2.803, 17.798], [9.545, 0.95, 23.277], [5.646, 8.137, 19.049], [4.653, 6.146, 19.067], [10.846, 6.196, 22.91], [10.967, 4.394, 19.432], [2.932, 4.447, 21.807], [5.597, 9.694, 22.904], [7.063, 2.698, 21.518], [1.818, 9.696, 21.522], [7.158, 4.416, 18.112], [5.917, 2.843, 17.633], [6.743, 4.443, 23.336], [0.505, 8.289, 19.09], [9.591, 2.701, 21.324], [5.594, 6.194, 22.912], [2.929, 0.948, 21.805], [4.342, 2.704, 21.326], [9.903, 6.206, 19.2], [8.184, 7.946, 21.806], [4.576, 2.658, 19.177], [1.813, 6.195, 21.515], [0.523, 2.723, 17.426], [6.923, 2.511, 12.968], [8.534, 7.856, 19.604], [9.808, 2.696, 19.244], [9.55, 4.454, 23.282], [4.345, 9.694, 21.32], [1.812, 2.696, 21.515], [3.163, 0.947, 19.683], [2.339, 7.898, 16.355], [4.076, 5.654, 14.56], [0.5, 1.012, 19.41], [1.889, 0.933, 17.845], [8.074, 9.807, 17.862], [10.844, 9.695, 22.911], [5.463, 6.719, 13.744], [1.494, 7.944, 23.332], [1.488, 0.948, 23.334], [5.594, 2.696, 22.911], [5.455, 9.761, 16.272], [1.492, 4.444, 23.332], [8.46, 4.543, 19.706], [4.301, 7.947, 23.274], [4.478, 9.725, 19.274], [10.843, 2.697, 22.909], [8.979, 6.258, 15.403], [7.08, 6.334, 14.9], [9.284, 9.958, 15.883], [7.068, 9.695, 21.512], [9.591, 6.198, 21.324], [3.115, 7.702, 19.499], [2.988, 9.649, 17.871], [6.457, 10.458, 15.045], [7.387, 7.805, 17.903], [8.936, 8.063, 16.287], [1.267, 0.765, 14.103], [10.539, 9.861, 14.432], [10.653, 2.159, 14.856], [1.937, 7.868, 18.106], [8.902, 9.553, 11.846], [3.233, 4.423, 19.692], [2.503, 6.006, 15.527], [1.63, 4.245, 15.926], [9.48, 4.346, 15.688], [0.555, 6.406, 14.577], [7.212, 1.225, 17.896], [3.096, 2.605, 17.794], [3.516, 9.404, 15.663], [2.404, 0.549, 15.758], [3.323, 8.509, 12.057], [7.676, 0.922, 15.837]]}, "run_times": ["melt and quench of 2 cells with the learned potential PET-MAD, 64 runs (165 atoms): 1,991 to 5,880 s each on 4 vCPUs (AMD EPYC, Intel Xeon).", "r²SCAN relaxation, 128 runs (165 atoms): 129 to 1,307 s each on 16 vCPUs (AMD EPYC, Intel Xeon).", "HSE06 single point, 4 runs (165 atoms): 437 to 1,139 s each on 16 vCPUs (AMD EPYC, Intel Xeon)."]}